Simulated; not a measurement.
{"formula": "La3Pd7Si4", "space_group": "C2/m", "property": "relaxed structure and formation energy", "method": {"name": "r²SCAN", "program": "dft", "known_error": "On alloys and other crystals with few anions or none in our tests, it missed measured formation enthalpies by 0.05 eV per atom and volumes by 1.5% on average. Its competing phases and elements may have used any of our builds. Put on one zero, their energies agreed within 0.13 meV per atom in nine of ten, but about one magnetic run in fifty ended in another state."}, "notes": ["A learned potential took the relaxation's first steps, and DFT finished it. No distortion of lower symmetry was looked for, except any that an order of spins or orbitals brings, so the crystal may be unstable against one.", "The hull is built from a list of measured and predicted phases of these elements, in the same method. Most of those were relaxed by a learned potential and then loosely by DFT, which in a few left the potential's cell as it was.", "In our tests the cohesive energies of 22 transition metals missed by 0.4 eV per atom on average, and a compound carries its elements' errors in proportion.", "The states at the Fermi level are averaged over about 0.1 eV.", "A label such as La1 counts that element's sites, in the structure's order.", "The formation energy is relative to double hcp La, fcc Pd (ferromagnetic in r²SCAN, unlike the real metal; the moments lower that metal by about 10 meV per Pd atom) and diamond Si.", "Our list of phases has no other structure of this formula, so none was compared."], "values": {"formation_energy_eV_per_atom": -0.875, "energy_above_hull_meV_per_atom": 66, "cohesive_energy_eV_per_atom": 5.1, "band_gap_eV": 0.0, "states_at_fermi_level_per_eV_per_atom": 0.44, "unenhanced_sommerfeld_coefficient_mJ_per_K2_per_mol_of_atoms": 1.03, "density_g_per_cm3": 8.14, "volume_Å3_per_atom": 18.55, "magnetic_order": "none", "dimensions_of_bonding": 3, "is_polar": false, "nearest_neighbours_Å": {"Pd–Si": 2.44, "La–Pd": 3.05, "La–Si": 3.07}, "neighbours": {"La1": "6 Si (2 at 3.07 and 4 at 3.18 Å) and 10 Pd (4 at 3.29, 2 at 3.31 and 4 at 3.61 Å)", "La2": "10 Pd at 3.05 to 3.34 Å and 4 Si (2 at 3.09 and 2 at 3.12 Å) [1 more Si at 3.72 Å]", "Pd1": "2 Si at 2.57 Å (180° apart), 4 La at 3.05 Å and 6 Pd (4 at 3.10 and 2 at 3.29 Å)", "Pd2": "3 Si (2 at 2.44 and 1 at 2.49 Å), 5 Pd (2 at 2.88, 2 at 2.98 and 1 at 3.29 Å) and 4 La (1 at 3.10, 2 at 3.18 and 1 at 3.31 Å)", "Pd3": "4 Si (1 at 2.58, 2 at 2.63 and 1 at 2.72 Å), 3 Pd (1 at 2.80 and 2 at 3.03 Å) and 5 La (2 at 3.11, 1 at 3.34 and 2 at 3.61 Å)", "Pd4": "3 Si (1 at 2.49 and 2 at 2.55 Å), 5 Pd (1 at 2.80, 2 at 2.98 and 2 at 3.10 Å) and 4 La (1 at 3.17, 1 at 3.28 and 2 at 3.29 Å)", "Si1": "6 Pd at 2.55 to 2.63 Å and 3 La (1 at 3.07 and 2 at 3.09 Å)", "Si2": "5 Pd (2 at 2.44, 2 at 2.49 and 1 at 2.72 Å) and 4 La (2 at 3.12 and 2 at 3.18 Å) [1 more La at 3.72 Å]"}, "lowest_mixture_of_other_formulas": [{"formula": "LaPd3Si", "space_group": "P4mm", "share_of_atoms": 0.357, "formation_energy_eV_per_atom": -0.915, "structure_is_by_analogy": true}, {"formula": "LaPd2Si2", "space_group": "I4/mmm", "share_of_atoms": 0.357, "formation_energy_eV_per_atom": -0.958, "structure_is_from": "the Materials Project"}, {"formula": "LaPd2Si", "space_group": "Cmcm", "share_of_atoms": 0.286, "formation_energy_eV_per_atom": -0.954, "structure_is_from": "OQMD"}], "energy_above_that_mixture_meV_per_atom": 66}, "structure": {"cell": {"a": 16.108, "b": 4.124, "c": 9.743, "beta": 126.61}, "sites": [["La", "2a", 0, 0, 0], ["La", "4i", 0.3257, 0, 0.3279], ["Pd", "2c", 0, 0, 0.5], ["Pd", "4i", 0.1722, 0, 0.4217], ["Pd", "4i", 0.3046, 0, 0.9657], ["Pd", "4i", 0.4935, 0, 0.7307], ["Si", "4i", 0.1094, 0, 0.8278], ["Si", "4i", 0.3349, 0, 0.7191]], "relaxed_in": "r²SCAN", "before_relaxation": {"source": "a calculated one from the Alexandria database", "space_group": "C2/m", "cell": {"a": 16.091, "b": 4.149, "c": 9.736, "beta": 126.26}, "sites": [["La", "2a", 0, 0, 0], ["La", "4i", 0.3251, 0, 0.3273], ["Pd", "2c", 0, 0, 0.5], ["Pd", "4i", 0.1709, 0, 0.4217], ["Pd", "4i", 0.3054, 0, 0.9642], ["Pd", "4i", 0.4934, 0, 0.7295], ["Si", "4i", 0.1097, 0, 0.8276], ["Si", "4i", 0.335, 0, 0.7217]]}}, "notes_on_the_results": {"notes": ["The relaxed crystal is itself among the listed phases, one from Alexandria.", "No lower state came from starting with parallel spins."]}, "run_times": {"relaxation_and_ground_state": ["The learned potential PET-MAD, first guess at the structure, which DFT may not use (14 atoms): 11 s on 4 vCPUs (AMD EPYC).", "r²SCAN single point, 2 runs (14 atoms): 15 s (135 k-points, light settings) and 16 s (40 k-points, spin-polarised) on 4 vCPUs (AMD EPYC).", "r²SCAN single point, 3 runs (14 atoms): from 10 s to 13 s (both of those: 135 k-points, spin-polarised, light settings) on 16 vCPUs (AMD EPYC), summing to 35 s.", "r²SCAN relaxation (14 atoms, 160 k-points, 6 steps): 16 s on 16 vCPUs (AMD EPYC).", "r²SCAN single point with band energies (14 atoms, 160 k-points, bands at 270 k-points): 20 s on 16 vCPUs (AMD EPYC).", "Together these used 22 vCPU-minutes."]}}